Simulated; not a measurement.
{"formula": "InAl7N8", "space_group": "Cm", "property": "a dopant's or impurity's charge states, levels and formation energy", "of": {"defect": "interstitial B"}, "series": ["Guests between the atoms in InAl7N8 (Cm)", "B between the atoms in different crystals"], "results": {"r²SCAN": {"method": {"name": "r²SCAN supercell at one k-point, searched from several starting structures in PBEsol, corrected for its size, and set against HSE06's band edges, with the energies of the states that are stable or nearly so from a larger supercell of 128 atoms", "program": "VASP 6.6.1 for the supercells and the alignment of the band edges, and our DFT code for the host's permittivities, gap in HSE06 and competing phases, with our own scripts for the search, the relaxations and the size correction", "known_error": "As it's run here, against 10 measured levels of interstitials (all in Si or Ge), this method was 0.08 eV off on average, or 7% of the gap (18% at worst), where guessing mid-gap is 27% off. Any that it didn't find in the gap (2) count as at its edge. That passed our mark. The tests of the method as it's run here weren't blind: the calculation, and our rules for which values count, were refined after results on those cases had been seen, though nothing was fitted to them. Formation energies were checked only for 8 interstitial 3d metals in Si, and were 0.43 eV (16%) from measured ones on average, and mostly too low.", "formation_energies": "They are VASP's, all lowered by 0.10 eV, which is our DFT code's difference from it on single points at a charge of +3, each with its own elements. That is because VASP's PAW files here are lighter."}, "values": {"host_band_gap_in_HSE06_eV": 4.53, "stable_charges": [3, 2, 1, 0, -1], "transition_levels": [{"charges": "+3/+2", "above_valence_band_eV": 2.3, "below_conduction_band_eV": 2.23}, {"charges": "+2/+1", "above_valence_band_eV": 2.93, "below_conduction_band_eV": 1.6}, {"charges": "+1/0", "above_valence_band_eV": 3.75, "below_conduction_band_eV": 0.78}, {"charges": "0/-1", "above_valence_band_eV": 4.23, "below_conduction_band_eV": 0.3}], "formation_energy_with_fermi_level_at_valence_band_top_eV": {"+3": -1.21, "+2": 1.09, "+1": 4.03, "0": 7.78, "-1": 12.01, "-2": 16.97, "-3": 21.95}, "formation_energy_with_fermi_level_in_mid_gap_eV": 5.59, "growth_for_these_energies": {"chemical_potentials_from_elements_at_0_K_eV": {"B": -2.55}, "in_equilibrium_with": ["the phases into which the crystal would decompose, in its place", "elemental In", "solid InN from the Materials Project", "solid BN from the Materials Project"]}, "unpaired_electrons": {"+3": 0, "+2": 1, "+1": 0, "0": 1, "-1": null}, "capture_of_a_carrier": {"charge_before": 2, "captures": "hole", "zero_phonon_line_eV": 2.3, "relaxation_energy_eV": 1.13, "mean_phonon_energy_meV": 84, "huang_rhys_factor": 13.4, "classical_barrier_to_nonradiative_capture_eV": 0.3, "emission_peak_if_radiative_eV": 1.17, "emission_width_at_300_K_eV": 0.76}}, "bader_charges": {"method": "Bader's partition of r²SCAN's density in our DFT code, on VASP's structures and spins, in units of e. They are usually much smaller than formal charges.", "by_the_cell's_charge": {"+3": {"guest": 2.22, "nearest_neighbours": [{"element": "N", "count": 3, "mean_charge": -2.36, "in_the_perfect_crystal": -2.26}]}, "+2": {"guest": 1.56, "nearest_neighbours": [{"element": "N", "count": 3, "mean_charge": -2.37, "in_the_perfect_crystal": -2.26}]}, "+1": {"guest": 0.77, "nearest_neighbours": [{"element": "N", "count": 3, "mean_charge": -2.34, "in_the_perfect_crystal": -2.26}]}, "0": {"guest": 0.04, "nearest_neighbours": [{"element": "N", "count": 1, "mean_charge": -2.52, "in_the_perfect_crystal": -2.48}]}, "−1": {"guest": -0.56, "nearest_neighbours": [{"element": "N", "count": 1, "mean_charge": -2.55, "in_the_perfect_crystal": -2.48}]}}}, "second_code": {"method": "Our DFT code repeated the stable states in r²SCAN as single points on VASP's structures and spins, with its own PAW files and its own energies of the elements. It then searched each for a lower electronic state, with the spin free and the atoms held. The structures, the band edges, any change in a larger supercell and any hydrogen-like estimate are taken from the first calculation, so those aren't checked.", "levels_above_valence_band": {"(+3/+2)": {"VASP_eV": 2.3, "dft_eV": 2.36, "difference_as_percent_of_the_gap": 1.3}, "(+2/+1)": {"VASP_eV": 2.93, "dft_eV": 2.96, "difference_as_percent_of_the_gap": 0.5}, "(+1/0)": {"VASP_eV": 3.75, "dft_eV": 3.76, "difference_as_percent_of_the_gap": 0.1}, "(0/−1)": {"VASP_eV": 4.23, "dft_eV": 4.23, "difference_as_percent_of_the_gap": 0.0}}, "formation_energy_from_the_elements_in_mid_gap": {"VASP_eV": 3.14, "dft_eV": 3.04, "difference_as_percent": -3.1}, "search_by_charge": {"+3": "It found no state more than 0.05 eV lower.", "+2": "It found no state more than 0.05 eV lower.", "+1": "It found no state more than 0.05 eV lower.", "0": "It found no state more than 0.05 eV lower.", "−1": "It found no state more than 0.05 eV lower."}}, "g0w0": {"method": "Our DFT code ran G₀W₀ from r²SCAN, without spin–orbit coupling, on the host's own cell, with a k-mesh of 3×3×3, and on the defect's closed shells, with the supercell's 64 sites and one k-point. A closed shell's quasiparticle gives the level with the atoms held, and our own code corrects that for the cell's size, taking its charge as a point. VASP's energy of the relaxation that follows is added where an electron leaves, and subtracted where one arrives. A level that takes several electrons at once is the mean of its steps. These levels weren't converged in the cell's size or checked against measurements, and a d or f level can depend strongly on the functional from which G₀W₀ starts.", "host's_gap_eV": 5.17, "levels": {"(+3/+2)": {"r²SCAN's_level_as_percent_of_HSE06's_gap": 51, "G₀W₀'s_level_above_its_valence_band_eV": 2.61, "as_percent_of_its_gap": 51, "steps": [{"from_charge": 3, "to_charge": 2, "G₀W₀'s_level_with_the_atoms_held_eV": 3.55, "r²SCAN's_relaxation_energy_eV": 0.9, "change_in_a_larger_supercell_eV": -0.04}]}, "(+2/+1)": {"r²SCAN's_level_as_percent_of_HSE06's_gap": 65, "G₀W₀'s_level_above_its_valence_band_eV": 3.1, "as_percent_of_its_gap": 60, "steps": [{"from_charge": 1, "to_charge": 2, "G₀W₀'s_level_with_the_atoms_held_eV": 1.98, "r²SCAN's_relaxation_energy_eV": 1.12}]}}}}, "HSE06": {"method": {"name": "HSE06 supercell at one k-point, with the atoms relaxed from where r²SCAN left them after a search in PBEsol, and corrected for its size, with r²SCAN's changes of energy in a larger supercell of 128 atoms", "program": "Our DFT code, after the semilocal runs in VASP 6.6.1, with our own scripts for the search, the relaxations and the size correction", "known_error": "As it's run here, against 9 measured levels of interstitials (all in Si or Ge), this method was 0.13 eV off on average, or 12% of the gap (28% at worst), where guessing mid-gap is 26% off. Any that it didn't find in the gap (2) count as at its edge. That missed our pass mark, since it lacked over a fifth of the levels. It gave no value for 1 more. The tests of the method as it's run here weren't blind: the calculation, and our rules for which values count, were refined after results on those cases had been seen, though nothing was fitted to them."}, "values": {"host_band_gap_eV": 4.54, "stable_charges": [3, 2, 1, 0, -1], "transition_levels": [{"charges": "+3/+2", "above_valence_band_eV": 2.29, "below_conduction_band_eV": 2.25}, {"charges": "+2/+1", "above_valence_band_eV": 2.8, "below_conduction_band_eV": 1.74}, {"charges": "+1/0", "above_valence_band_eV": 3.8, "below_conduction_band_eV": 0.74}, {"charges": "0/-1", "above_valence_band_eV": 4.2, "below_conduction_band_eV": 0.34}], "capture_of_a_carrier": {"charge_before": 2, "captures": "hole", "zero_phonon_line_eV": 2.29, "relaxation_energy_eV": 1.2, "mean_phonon_energy_meV": 88, "huang_rhys_factor": 13.7, "classical_barrier_to_nonradiative_capture_eV": 0.25, "emission_peak_if_radiative_eV": 1.09, "emission_width_at_300_K_eV": 0.79}}}, "DD-RSH-CAM": {"method": {"name": "DD-RSH-CAM supercell at one k-point, with the atoms relaxed from where r²SCAN left them after a search in PBEsol, and corrected for its size, with r²SCAN's changes of energy in a larger supercell of 128 atoms", "program": "Our DFT code, after the semilocal runs in VASP 6.6.1, with our own scripts for the search, the relaxations and the size correction", "known_error": "As it's run here, against 9 measured levels of interstitials (all in Si or Ge), this method was 0.23 eV off on average, or 20% of the gap (54% at worst), and mostly too high, where guessing mid-gap is 26% off. Any that it didn't find in the gap (2) count as at its edge. That missed our pass mark, since it lacked over a fifth of the levels. It gave no value for 1 more. The tests of the method as it's run here weren't blind: the calculation, and our rules for which values count, were refined after results on those cases had been seen, though nothing was fitted to them."}, "values": {"host_band_gap_eV": 5.22, "stable_charges": [3, 2, 1, 0, -1], "transition_levels": [{"charges": "+3/+2", "above_valence_band_eV": 2.94, "below_conduction_band_eV": 2.27}, {"charges": "+2/+1", "above_valence_band_eV": 3.37, "below_conduction_band_eV": 1.85}, {"charges": "+1/0", "above_valence_band_eV": 4.23, "below_conduction_band_eV": 0.99}, {"charges": "0/-1", "above_valence_band_eV": 4.76, "below_conduction_band_eV": 0.45}]}}}, "formation_energy_from_the_elements_in_mid_gap": {"about": "The guest comes from its element at 0 K, and any atom that it replaces returns to its own, so no compound limits their chemical potentials. The Fermi level is in the middle of HSE06's gap, and each method has its own lowest charge there. The elements have r²SCAN's structures and magnetic orders in each method, but for weak moments and moves worth under 0.05 eV, and any change that r²SCAN found in a larger supercell is added in each. Unless it's noted otherwise, the r²SCAN and rev-vdW-DF2 values are VASP's, shifted by our DFT code's difference from it on single points in r²SCAN. The HSE06 value comes from the same code and supercells as its levels, with no dispersion forces. The rev-vdW-DF2 value comes from single points in VASP on r²SCAN's structures and spins, at each charge within 0.5 eV of the lowest in r²SCAN. HSE06's and rev-vdW-DF2's formation energies haven't been checked against measurements.", "r²SCAN": {"program": "VASP, shifted towards our DFT code", "charge": 3, "energy_eV": 3.04}, "HSE06": {"program": "our DFT code", "charge": 3, "energy_eV": 3.22, "by_charge_with_fermi_level_at_valence_band_top_eV": {"+3": -3.59, "+2": -1.3, "+1": 1.5, "0": 5.3, "−1": 9.5}}, "rev-vdW-DF2": {"program": "VASP, shifted towards our DFT code", "charge": 3, "energy_eV": 3.17}, "agreement": {"on_the_sign": "they agree", "spread_eV": 0.18, "spread_as_percent_of_the_mean_size": 6}}, "explaining_quantities": {"about": "These are for the first supercell, and the charges that came out stable, except those whose energy is only an estimate. Each functional relaxes from the last one's structure, and stops once it's predicted to gain under 8 meV more (16 in r²SCAN, after its first step), so distances may be a few hundredths of an Å off its own minimum, or still the last one's. One k-point can split bonds that should be equal, by as much as 6% for a soft centre in a narrow gap, and so a splitting of that size doesn't show a real distortion. A guest's move off its site may be false too. Orbitals are Kohn–Sham ones at the supercell's one k-point, which misses the band edges, and count from that functional's own valence-band top with no correction for the cell's charge, so they aren't transition levels. The nearest atoms needn't all be bonded.", "host_band_edges_on_r²SCAN's_structure_with_the_mean_potentials_aligned": {"r²SCAN": {"valence_band_top_eV": 0.0, "conduction_band_bottom_eV": 3.81}, "HSE06": {"valence_band_top_eV": -0.63, "conduction_band_bottom_eV": 3.9}}, "host_static_permittivity_in_r²SCAN_principal_values": [8.3, 8.3, 9.5], "r²SCAN": {"moments_and_shares": "within VASP's atomic spheres", "by_charge": {"+3": {"nearest_atoms_Å": {"N": [1.47, 1.47, 1.48], "Al": [2.22]}, "largest_move_of_a_host_atom_Å": 0.27, "the_cell's_moment_μB": 0, "highest_filled_orbital": {"eV": -0.29, "percent_on_the_guest": 0}, "lowest_empty_orbital": {"eV": 3.48, "percent_on_the_guest": 32}}, "+2": {"nearest_atoms_Å": {"N": [1.55, 1.55, 1.55], "Al": [2.27]}, "largest_move_of_a_host_atom_Å": 0.21, "the_cell's_moment_μB": 1, "moment_on_the_guest_μB": 0.3, "highest_filled_orbital": {"eV": 2.06, "percent_on_the_guest": 40}, "lowest_empty_orbital": {"eV": 3.79, "percent_on_the_guest": 27}}, "+1": {"nearest_atoms_Å": {"N": [1.61, 1.62, 1.62], "Al": [2.21]}, "largest_move_of_a_host_atom_Å": 0.19, "the_cell's_moment_μB": 0, "highest_filled_orbital": {"eV": 2.2, "percent_on_the_guest": 38}, "lowest_empty_orbital": {"eV": 4.39, "percent_on_the_guest": 5}}, "0": {"nearest_atoms_Å": {"N": [1.34], "Al": [1.95, 2.22, 2.38]}, "largest_move_of_a_host_atom_Å": 0.89, "the_cell's_moment_μB": 1, "moment_on_the_guest_μB": 0.2, "highest_filled_orbital": {"eV": 2.68, "percent_on_the_guest": 36}, "lowest_empty_orbital": {"eV": 3.8, "percent_on_the_guest": 39}}, "-1": {"is_settled": false, "nearest_atoms_Å": {"N": [1.41], "Al": [1.92, 2.16, 2.27]}, "largest_move_of_a_host_atom_Å": 1.05, "the_cell's_moment_μB": 2, "moment_on_the_guest_μB": 0.39, "highest_filled_orbital": {"eV": 2.84, "percent_on_the_guest": 35}, "lowest_empty_orbital": {"eV": 4.07, "percent_on_the_guest": 27}}}}, "HSE06": {"moments_and_shares": "Hirshfeld's and Voronoi's, in our DFT code", "by_charge": {"+3": {"nearest_atoms_Å": {"N": [1.47, 1.47, 1.48], "Al": [2.21]}, "largest_move_of_a_host_atom_Å": 0.27, "the_cell's_moment_μB": 0, "highest_filled_orbital": {"eV": -0.34, "percent_on_the_guest": 0}, "lowest_empty_orbital": {"eV": 4.22, "percent_on_the_guest": 26}}, "+2": {"nearest_atoms_Å": {"N": [1.55, 1.55, 1.55], "Al": [2.27]}, "largest_move_of_a_host_atom_Å": 0.21, "the_cell's_moment_μB": 1, "moment_on_the_guest_μB": 0.32, "highest_filled_orbital": {"eV": 2.29, "percent_on_the_guest": 35}, "lowest_empty_orbital": {"eV": 4.44, "percent_on_the_guest": 26}}, "+1": {"nearest_atoms_Å": {"N": [1.61, 1.62, 1.62], "Al": [2.22]}, "largest_move_of_a_host_atom_Å": 0.19, "the_cell's_moment_μB": 0, "highest_filled_orbital": {"eV": 2.34, "percent_on_the_guest": 33}, "lowest_empty_orbital": {"eV": 5.19, "percent_on_the_guest": 3}}, "0": {"nearest_atoms_Å": {"N": [1.34], "Al": [1.96, 2.22, 2.39]}, "largest_move_of_a_host_atom_Å": 0.89, "the_cell's_moment_μB": 1, "moment_on_the_guest_μB": 0.3, "highest_filled_orbital": {"eV": 2.89, "percent_on_the_guest": 37}, "lowest_empty_orbital": {"eV": 4.63, "percent_on_the_guest": 37}}, "-1": {"nearest_atoms_Å": {"N": [1.41], "Al": [1.93, 2.16, 2.27]}, "largest_move_of_a_host_atom_Å": 1.04, "the_cell's_moment_μB": 2, "moment_on_the_guest_μB": 0.58, "highest_filled_orbital": {"eV": 3.0, "percent_on_the_guest": 37}, "lowest_empty_orbital": {"eV": 4.81, "percent_on_the_guest": 29}}}}, "DD-RSH-CAM": {"moments_and_shares": "Hirshfeld's and Voronoi's, in our DFT code", "by_charge": {"+3": {"nearest_atoms_Å": {"N": [1.46, 1.46, 1.46], "Al": [2.21]}, "largest_move_of_a_host_atom_Å": 0.27, "the_cell's_moment_μB": 0, "highest_filled_orbital": {"eV": -0.33, "percent_on_the_guest": 0}, "lowest_empty_orbital": {"eV": 5.22, "percent_on_the_guest": 21}}, "+2": {"nearest_atoms_Å": {"N": [1.55, 1.55, 1.55], "Al": [2.27]}, "largest_move_of_a_host_atom_Å": 0.21, "the_cell's_moment_μB": 1, "moment_on_the_guest_μB": 0.32, "highest_filled_orbital": {"eV": 2.43, "percent_on_the_guest": 35}, "lowest_empty_orbital": {"eV": 5.33, "percent_on_the_guest": 24}}, "+1": {"nearest_atoms_Å": {"N": [1.61, 1.61, 1.62], "Al": [2.22]}, "largest_move_of_a_host_atom_Å": 0.19, "the_cell's_moment_μB": 0, "highest_filled_orbital": {"eV": 2.51, "percent_on_the_guest": 33}, "lowest_empty_orbital": {"eV": 5.99, "percent_on_the_guest": 3}}, "0": {"nearest_atoms_Å": {"N": [1.34], "Al": [1.97, 2.22, 2.39]}, "largest_move_of_a_host_atom_Å": 0.88, "the_cell's_moment_μB": 1, "moment_on_the_guest_μB": 0.3, "highest_filled_orbital": {"eV": 3.08, "percent_on_the_guest": 37}, "lowest_empty_orbital": {"eV": 5.55, "percent_on_the_guest": 36}}, "-1": {"nearest_atoms_Å": {"N": [1.41], "Al": [1.93, 2.17, 2.27]}, "largest_move_of_a_host_atom_Å": 1.04, "the_cell's_moment_μB": 2, "moment_on_the_guest_μB": 0.58, "highest_filled_orbital": {"eV": 3.18, "percent_on_the_guest": 38}, "lowest_empty_orbital": {"eV": 5.74, "percent_on_the_guest": 28}}}}}, "structure": {"host": {"relaxed_in": "r²SCAN", "relaxed_by": "our DFT code", "cell": {"a": 10.17, "b": 6.315, "c": 7.464, "beta": 132.77}, "sites": [["In", "2a", 0, 0, 0], ["Al", "2a", 0.0872, 0, 0.6678], ["Al", "2a", 0.5008, 0, 0.0076], ["Al", "2a", 0.5767, 0, 0.6676], ["Al", "4b", 0.2497, 0.2528, 0.5039], ["Al", "4b", 0.3373, 0.2498, 0.1753], ["N", "2a", 0.2086, 0, 0.0022], ["N", "2a", 0.277, 0, 0.6695], ["N", "2a", 0.6919, 0, 0.0059], ["N", "2a", 0.7506, 0, 0.6437], ["N", "4b", 0.0273, 0.2674, 0.1858], ["N", "4b", 0.439, 0.2528, 0.5054]], "starting_structure": "an ordered model of a disordered alloy, made by putting other elements into a structure from the Materials Project or the Crystallography Open Database and relaxing it with the learned potential PET-OMat"}, "defect_in_r²SCAN": {"supercell_vectors_Å": [[-5.07, 6.315, 5.478], [5.07, 6.315, -5.478], [-5.1, 6.315, -5.481]], "the_16_nearest_atoms_from_the_guest_by_charge_Å": {"+3": [["N", 0.13, -1.28, -0.72], ["N", 0.13, 1.28, -0.72], ["N", 0.08, 0.0, 1.48], ["Al", 0.92, -1.74, 1.02], ["Al", 0.92, 1.74, 1.02], ["Al", 0.92, 0.0, -2.02], ["Al", -1.88, -1.59, -0.88], ["Al", -1.88, 1.59, -0.88], ["Al", -1.94, 0.0, 1.83], ["N", -2.18, 0.0, -1.83], ["N", -2.38, -1.61, 0.94], ["N", -2.39, 1.61, 0.94], ["N", 2.75, -1.58, 0.94], ["N", 2.75, 1.58, 0.94], ["N", 2.77, 0.0, -1.83], ["N", 0.22, -3.2, 1.85]], "+2": [["N", 0.36, -1.31, -0.74], ["N", 0.36, 1.31, -0.74], ["N", 0.33, 0.0, 1.52], ["Al", 1.14, -1.7, 0.99], ["Al", 1.14, 1.7, 0.99], ["Al", 1.14, 0.0, -1.98], ["Al", -1.61, 1.54, -0.87], ["Al", -1.61, -1.54, -0.87], ["Al", -1.66, 0.0, 1.78], ["N", -1.98, 0.0, -1.89], ["N", -2.17, 1.63, 0.95], ["N", -2.17, -1.63, 0.95], ["N", 2.99, -1.58, 0.94], ["N", 2.99, 1.58, 0.94], ["N", 3.0, 0.0, -1.83], ["N", 0.46, 3.19, 1.84]], "+1": [["N", 0.51, 0.0, 1.53], ["N", 0.53, 1.32, -0.76], ["N", 0.53, -1.33, -0.76], ["Al", -1.44, 1.45, -0.84], ["Al", -1.44, -1.46, -0.84], ["Al", -1.49, 0.0, 1.65], ["Al", 1.28, 1.67, 0.97], ["Al", 1.28, -1.68, 0.97], ["Al", 1.27, 0.0, -1.96], ["N", -1.88, 0.0, -1.97], ["N", -2.08, 1.68, 0.96], ["N", -2.08, -1.68, 0.96], ["N", 3.13, -1.58, 0.93], ["N", 3.13, 1.58, 0.93], ["N", 3.15, 0.0, -1.85], ["N", 0.6, 3.18, 1.81]], "0": [["N", -0.25, -1.2, -0.56], ["Al", 0.84, 1.47, 0.96], ["Al", -2.16, -0.48, -0.19], ["Al", 0.6, -0.57, -2.23], ["Al", 0.68, -2.23, 0.76], ["N", 0.27, 2.84, -0.18], ["N", 0.02, 1.18, 2.65], ["N", -2.66, 1.01, 0.85], ["N", 0.0, 1.11, -2.9], ["In", 3.09, -0.4, -0.17], ["N", 2.68, 1.35, 0.88], ["In", -1.83, 2.62, -0.19], ["N", 0.01, -2.02, 2.53], ["N", -2.56, -0.45, -2.05], ["N", 2.46, -0.47, -2.17], ["Al", -1.91, 1.11, 2.56]], "-1, not settled": [["N", -0.57, -1.18, -0.52], ["Al", 0.61, 1.52, 1.0], ["Al", 0.41, -0.39, -2.09], ["Al", 0.48, -2.05, 0.84], ["Al", -2.27, -0.39, -0.11], ["In", 2.83, -0.27, -0.11], ["N", 0.09, 2.96, -0.09], ["N", -0.16, 1.32, 2.74], ["N", 2.48, 1.49, 0.97], ["N", -0.19, 1.25, -2.88], ["N", -2.81, 1.12, 0.9], ["N", 2.31, -0.36, -2.14], ["N", 2.36, -2.05, 0.9], ["N", -0.19, -1.91, 2.63], ["In", -2.01, 2.74, -0.13], ["N", -2.75, -0.3, -1.97]]}}}, "notes": {"on all the methods": ["Charges from +3 to −3 were calculated, in a supercell of 64 atoms whose images lie 9.8 Å apart. There, at one mean-value k-point, away from Γ, VASP relaxed 224 defect structures with PBEsol, and then, with r²SCAN, the best at each charge that the defect held. A relaxation stops, often at its first step in the second functional, once it is predicted to gain under 4 meV more in the first or 8 meV in the second (16 after its first step), and that gain is counted. One that runs out of steps may have up to 50 meV left. The size correction (after Kumagai and Oba) uses a static permittivity of 8.3 to 9.5 by axis. Of the structures in PBEsol, 72 began from random places, at charges of +3, +2, +1, 0, −1 and −2. Where PBEsol left other forms near the best there, the lowest few were relaxed in r²SCAN too. Last, 14 in PBEsol began from the best structure of a nearby charge. That stage found no clearly lower state that is counted. Since the first supercell's size can decide between close structures, five more of them, at charges of 0, −1 and −2, were relaxed in r²SCAN in a larger one too. No clearly lower state came of that.", "Only its likeliest places and some random ones were calculated, so a lower one may have been missed.", "A guest that takes a host atom's site, and leaves that atom between the others, can count as this defect too, but the search often misses such forms. The values aren't compared with those of the two as separate defects, which may cost less.", "Only the nearest neighbours are listed, so longer bonds may be left out.", "Every value leaves out spin–orbit coupling, which in r²SCAN hardly changes the host's gap.", "The host was relaxed with its symmetry kept. On a coarser k-mesh that both codes took, VASP's gap with the supercell's PAW files differs from our DFT code's in HSE06 by −0.011 eV (−0.2%), and in DD-RSH-CAM by −0.041 eV (−0.8%). The conduction-band bottom is set by our DFT code's gap, so depths below it from VASP's cells would change by as much against VASP's own.", "DD-RSH-CAM's share of exact exchange comes from the electronic permittivity in r²SCAN, and wasn't made self-consistent. Fitted to the screening in the random-phase approximation on r²SCAN's bands, its inverse range is 1.43 Å⁻¹.", "The search can still miss a lower structure. In 91 settled defects of a random sample, twelve further random starting structures at each charge that they held lowered the least energy at some Fermi level by over 0.1 eV in 11, in r²SCAN's first supercell. The median of those falls was 0.4 eV (17% of the gap), and the largest 1.9 eV. Counting unstable charges too, 27 of 424 states fell by over 0.1 eV. This record's values include no such further random structures.", "To scale any error here, 0.1 eV is 2.2% of this crystal's gap in HSE06. The tests and other runs of ours that the methods' notes cite mostly used earlier builds of the programs."], "on r²SCAN": ["Aligned by the mean electrostatic potential, HSE06's valence-band top lies 0.63 eV below r²SCAN's, and its conduction-band bottom 0.09 eV above r²SCAN's, whose gap is 3.81 eV with the supercell's settings. Unless it is said below, a deep level stays put while those edges move, so its depth changes by that edge's shift.", "With r²SCAN, VASP also relaxed the states that are stable or nearly so in a larger supercell, of 128 atoms whose images lie 12.0 Å apart, and corrected them likewise. That changed their energies by +0.10 eV at +3, +0.06 eV at +2, +0.05 eV at +1, +0.05 eV at 0, +0.21 eV at −1 and +0.54 eV at −2. The results include those changes, while the structures and the relaxation that follows a capture are the first cell's. Any other charge takes the change of the nearest one that was repeated. A still larger cell might move (0/−1) by up to as much again, either way.", "At a charge of +3, it has 3 N at 1.48 Å. At a charge of +2, with one unpaired electron and 54% of the atoms' spin on one B, it has 3 N at 1.55 Å. At a charge of +1, it has 3 N at 1.62 Å. At a charge of 0, with one unpaired electron and 64% of the atoms' spin on one B and one N, it has 1 N at 1.34 Å, and one N atom has moved 0.9 Å away from it. At a charge of −1, with two unpaired electrons and 64% of the atoms' spin on one B and one N, it has 1 N at 1.41 Å, and one N atom has moved 1.0 Å away from it.", "By these energies the crystal can't form from N₂ at 1000 K and 1 bar (−1.03 eV for N), so, of the growths that its competing phases allow, the one that needs the least of that gas is taken, whether or not it is the best. These energies put the crystal 45 meV per atom above its competing phases of other formulas, so it is taken as level with them, which narrows the chemical potentials' range or fixes them. From its element at 0 K, whatever else that would form, it costs 2.55 eV less.", "At a charge of +2 the defect can capture a hole from the valence-band top, which frees 2.30 eV. The atoms then move, by 1.3 amu^½ Å in mass-weighted distance, and give 1.13 eV to phonons, so the emission peaks at 1.17 eV. Of that relaxation, 0.24 eV is the correction for the cell's size, mostly for the ions' polarisation beyond it. The motion and its forces are only those within the cell. By the forces that set off that motion, the phonons' mean energy is 84 meV, and so the Huang–Rhys factor is 13. That makes the band 0.73 eV wide at half its height in the cold, and 0.76 eV at 300 K. The two states' parabolas cross 0.30 eV up, which is the classical barrier to capture without light. Any error in HSE06's gap passes into these energies. Stiff modes rule the phonons' mean energy, so the Huang–Rhys factor is a lower bound. In our tests of an earlier version of this method in GaN, emission peaks were 0.15 to 0.9 eV too low, or 4 to 26% of its gap.", "The spin isn't settled, since in the first supercell, with no unpaired electrons the charge of −1 lies only about 0.11 eV higher than with two.", "With the Fermi level less than 0.40 eV above the valence-band top its energy is below zero, so it would form until it had pushed the Fermi level back.", "The size correction reaches 2.5 eV in the first supercell, so the energy at a charge of +3 and −3 is less sure. HSE06 often makes so wide a gap too narrow, by a few tenths of an eV or, in the widest, by over 2 eV, so levels may lie further from one edge or both than is given, and one just inside the true gap may be missed. The edges' error also passes into the formation energies of charged states, and of those with a shallow or localised carrier.", "The chemical potentials rest on energies at 0 K in r²SCAN, by our DFT code, of the elements, the host and any competing phases, each relaxed within its symmetry and searched for lower magnetic states in small cells. Those phases were picked from lists of known and predicted crystals by earlier calculations and learned potentials' estimates, so one may have been missed. Unmeasured cells that seem to be only the host with a little of the guest weren't counted."], "on HSE06": ["Our DFT code then relaxed the perfect cell and eight of the defect's structures in HSE06, on the same lattice. The perfect cell's atoms moved by up to 0.01 Å, which gained 0.01 eV, and the defect's structures were given the same moves beforehand. The valence-band top and the gap of 4.54 eV are HSE06's by our DFT code for the crystal's own cell, whose atoms were relaxed likewise, but on a k-mesh and with its symmetry kept. That widened the gap by 0.01 eV.", "At each structure's end our DFT code searched for a lower electronic state, with the net spin free. The atoms were held in that search, so it can miss a state that is lower only once they have moved. For the states that count it found none more than 0.03 eV lower.", "With r²SCAN, VASP also relaxed the states that are stable or nearly so in a larger supercell, of 128 atoms whose images lie 12.0 Å apart, and corrected them likewise. That changed their energies by +0.10 eV at +3, +0.06 eV at +2, +0.05 eV at +1, +0.05 eV at 0, +0.21 eV at −1 and +0.54 eV at −2. HSE06 wasn't run in that cell, and its energies at those charges are given the same changes. A still larger cell might move a level by up to as much again, either way. Any other charge takes the change of the nearest one that was repeated.", "As the Fermi level rises through the gap, the defect's charge goes from +3 to +2, then +1, then 0, then −1. (+3/+2) lies 2.29 eV above the valence-band top and 2.25 eV below the conduction-band bottom. (+2/+1) lies 2.80 eV above the valence-band top and 1.74 eV below the conduction-band bottom. (+1/0) lies 3.80 eV above the valence-band top and 0.74 eV below the conduction-band bottom. (0/−1) lies 4.20 eV above the valence-band top and 0.34 eV below the conduction-band bottom.", "Counting from the valence-band top, the study from r²SCAN's energies, in HSE06's gap of 4.53 eV on r²SCAN's structure, has (+3/+2) at 2.30 eV; (+2/+1) at 2.93 eV; (+1/0) at 3.76 eV; (0/−1) at 4.23 eV.", "At a charge of +3, it has 3 N at 1.47 Å. At a charge of +2, with one unpaired electron and 32% of the atoms' spin on one B, it has 3 N at 1.55 Å. At a charge of +1, it has 3 N at 1.62 Å. At a charge of 0, with one unpaired electron and 46% of the atoms' spin on one B and one N, it has 1 N at 1.34 Å, and one N atom has moved 0.9 Å away from it. At a charge of −1, with two unpaired electrons and 46% of the atoms' spin on one B and one N, it has 1 N at 1.41 Å, and one N atom has moved 1.0 Å away from it.", "At a charge of −3 it can rearrange, but the best such structure that was found misses being stable by 0.58 eV where it comes nearest: it has 1 N at 1.54 Å, and one N atom has moved 1.4 Å away from it.", "The defect's own relaxation in HSE06 gained 0.02 eV at +3, 0.01 eV at +2, 0.01 eV at +1, 0.01 eV at 0, 0.01 eV at −1, 0.01 eV at −2 and 0.01 eV at −3.", "At a charge of +2 the defect can capture a hole from the valence-band top, which frees 2.29 eV. The atoms then move, by 1.2 amu^½ Å in mass-weighted distance, and give 1.20 eV to phonons, so the emission peaks at 1.09 eV. Of that relaxation, 0.19 eV is the correction for the cell's size, mostly for the ions' polarisation beyond it. The motion and its forces are only those within the cell. By the forces that set off that motion, the phonons' mean energy is 88 meV, and so the Huang–Rhys factor is 14. That makes the band 0.77 eV wide at half its height in the cold, and 0.79 eV at 300 K. The two states' parabolas cross 0.25 eV up, which is the classical barrier to capture without light. Any error in HSE06's gap passes into these energies. Stiff modes rule the phonons' mean energy, so the Huang–Rhys factor is a lower bound. This hybrid's light, as it's calculated here, wasn't checked against measurement.", "HSE06 often makes so wide a gap too narrow, by a few tenths of an eV or, in the widest, by over 2 eV, so levels may lie further from one edge or both than is given, and one just inside the true gap may be missed.", "The search can miss holes that are trapped on separate anions, and the hybrid was given a further start for them only where its notes say so, on one choice of atoms. So a state with several holes may lie lower than any here, by some tenths of an eV or more, which would move or add levels on the valence band's side."], "on DD-RSH-CAM": ["Our DFT code then relaxed the perfect cell and eight of the defect's structures in DD-RSH-CAM, on the same lattice. The perfect cell's atoms moved by up to 0.01 Å, which gained 0.01 eV, and the defect's structures were given the same moves beforehand. The valence-band top and the gap of 5.22 eV are DD-RSH-CAM's by our DFT code for the crystal's own cell, whose atoms were relaxed likewise, but on a k-mesh and with its symmetry kept. That widened the gap by 0.01 eV. DD-RSH-CAM's share of exact exchange falls from 100% at short range to 22% at long range, which is the inverse of the crystal's electronic permittivity, and is half way between at 0.3 Å.", "At each structure's end our DFT code searched for a lower electronic state, with the net spin free. The atoms were held in that search, so it can miss a state that is lower only once they have moved. For the states that count it found none more than 0.03 eV lower.", "With r²SCAN, VASP also relaxed the states that are stable or nearly so in a larger supercell, of 128 atoms whose images lie 12.0 Å apart, and corrected them likewise. That changed their energies by +0.10 eV at +3, +0.06 eV at +2, +0.05 eV at +1, +0.05 eV at 0, +0.21 eV at −1 and +0.54 eV at −2. DD-RSH-CAM wasn't run in that cell, and its energies at those charges are given the same changes. A still larger cell might move a level by up to as much again, either way. Any other charge takes the change of the nearest one that was repeated.", "Counting from the valence-band top, the study from r²SCAN's energies, in HSE06's gap of 4.5 eV, has (+3/+2) at 2.30 eV; (+2/+1) at 2.93 eV; (+1/0) at 3.76 eV; (0/−1) at 4.23 eV. That puts (+3/+2) 2.23 eV, (+2/+1) 1.60 eV, (+1/0) 0.77 eV and (0/−1) 0.30 eV below HSE06's conduction-band bottom.", "At a charge of +3, it has 3 N at 1.46 Å. At a charge of +2, with one unpaired electron and 32% of the atoms' spin on one B, it has 3 N at 1.55 Å. At a charge of +1, it has 3 N at 1.61 Å. At a charge of 0, with one unpaired electron and 47% of the atoms' spin on one B and one N, it has 1 N at 1.34 Å, and one N atom has moved 0.9 Å away from it. At a charge of −1, with two unpaired electrons and 46% of the atoms' spin on one B and one N, it has 1 N at 1.41 Å, and one N atom has moved 1.0 Å away from it.", "At a charge of −3 it can rearrange, but the best such structure that was found misses being stable by 0.35 eV where it comes nearest: it has 1 N at 1.54 Å, and one N atom has moved 1.4 Å away from it.", "The defect's own relaxation in DD-RSH-CAM gained 0.03 eV at +3, 0.01 eV at +2, 0.01 eV at +1, 0.01 eV at 0, 0.01 eV at −1, 0.01 eV at −2 and 0.03 eV at −3.", "Of that relaxation, 0.28 eV is the correction for the cell's size, mostly for the ions' polarisation beyond it. The motion and its forces are only those within the cell. By the forces that set off that motion, the phonons' mean energy is 90 meV, and so the Huang–Rhys factor is 15. That makes the band 0.82 eV wide at half its height in the cold, and 0.85 eV at 300 K. The two states' parabolas cross 0.47 eV up, which is the classical barrier to capture without light. Any error in DD-RSH-CAM's gap passes into these energies. Stiff modes rule the phonons' mean energy, so the Huang–Rhys factor is a lower bound. This hybrid's light, as it's calculated here, wasn't checked against measurement.", "The search can miss holes that are trapped on separate anions, and the hybrid was given a further start for them only where its notes say so, on one choice of atoms. So a state with several holes may lie lower than any here, by some tenths of an eV or more, which would move or add levels on the valence band's side."]}, "run_times": ["HSE06 single point, with a search for lower states, in our DFT code, 2 runs (64 to 65 atoms): 45 to 257 s each on 8 vCPUs (AMD EPYC, Intel Xeon).", "HSE06 relaxation, with a search for lower states, in our DFT code, 9 runs (64 to 65 atoms): 121 to 1,250 s each on 8 vCPUs (AMD EPYC, Intel Xeon).", "HSE06 band edges of the host in our DFT code (16 atoms): 20 s on 16 vCPUs (AMD EPYC).", "HSE06 relaxation of the host's own cell in our DFT code (16 atoms): 82 s on 8 vCPUs (Intel Xeon).", "HSE06 band edges of the host in our DFT code (16 atoms): 69 s on 8 vCPUs (Intel Xeon).", "DD-RSH-CAM single point, with a search for lower states, in our DFT code, 2 runs (64 to 65 atoms): 163 to 173 s each on 8 vCPUs (AMD EPYC, Intel Xeon).", "DD-RSH-CAM relaxation, with a search for lower states, in our DFT code, 9 runs (64 to 65 atoms): 249 to 1,180 s each on 8 vCPUs (AMD EPYC, Intel Xeon).", "DD-RSH-CAM band edges of the host in our DFT code (16 atoms): 29 s on 16 vCPUs (AMD EPYC).", "DD-RSH-CAM relaxation of the host's own cell in our DFT code (16 atoms): 123 s on 8 vCPUs (Intel Xeon).", "DD-RSH-CAM band edges of the host in our DFT code (16 atoms): 55 s on 8 vCPUs (Intel Xeon).", "HSE06 single point of a reference in our DFT code (12 atoms): 19 s on 8 vCPUs (AMD EPYC).", "r²SCAN single point, with a search for lower states, in our DFT code, 6 runs (64 to 65 atoms): 24 to 155 s each on 8 vCPUs (AMD EPYC, Intel Xeon).", "r²SCAN single point of a reference in our DFT code (12 atoms): 3 s on 8 vCPUs (AMD EPYC).", "G₀W₀ of the host in our DFT code (16 atoms): 14 s on 16 vCPUs (AMD EPYC).", "G₀W₀ of a doped supercell in our DFT code, 2 runs (65 atoms): 58 to 172 s each on 16 vCPUs (Intel Xeon)."]}